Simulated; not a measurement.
{"formula": "Sr2CaCl6", "space_group": "P4_2/mnm", "property": "relaxed structure and formation energy", "method": {"name": "r²SCAN+rVV10", "program": "dft"}, "notes": ["A learned potential took the relaxation's first steps, and DFT finished it. No distortion of lower symmetry was looked for, except any that an order of spins or orbitals brings, so the crystal may be unstable against one.", "The hull is built from a list of measured and predicted phases of these elements, in the same method. Most of those were relaxed by a learned potential and then loosely by DFT, which in a few left the potential's cell as it was.", "A label such as Cl1 counts that element's sites, in the structure's order.", "The formation energy is relative to fcc Sr (ferromagnetic in r²SCAN+rVV10, unlike the real metal; the moments lower that metal by about 8 meV per Sr atom), fcc Ca and Cl₂ molecules.", "Our list of phases has no other structure of this formula, so none was compared.", "The gap of a halide in r²SCAN+rVV10 is typically 25 to 35% too narrow, by our tests."], "structure": {"cell": {"a": 6.568, "c": 13.038}, "sites": [["Sr", "4e", 0, 0, 0.3334], ["Ca", "2a", 0, 0, 0], ["Cl", "4f", 0.2949, 0.2949, 0], ["Cl", "8j", 0.308, 0.308, 0.3407]], "relaxed_in": "r²SCAN+rVV10", "before_relaxation": {"source": "a calculated one from the Alexandria database", "space_group": "P4_2/mnm", "cell": {"a": 6.672, "c": 13.182}, "sites": [["Sr", "4e", 0, 0, 0.3336], ["Ca", "2a", 0, 0, 0], ["Cl", "4f", 0.2956, 0.2956, 0], ["Cl", "8j", 0.3088, 0.3088, 0.3405]]}}, "values": {"formation_energy_eV_per_atom": -2.83, "energy_above_hull_meV_per_atom": 60, "cohesive_energy_eV_per_atom": 4.38, "band_gap_eV": 5.94, "gap_is_direct": true, "least_direct_gap_eV": 5.94, "density_g_per_cm3": 2.53, "volume_Å3_per_atom": 31.25, "magnetic_order": "none", "dimensions_of_bonding": 3, "is_polar": false, "nearest_neighbours_Å": {"Ca–Cl": 2.74, "Sr–Cl": 2.86}, "neighbours": {"Sr": "6 Cl (2 at 2.86 and 4 at 2.89 Å) [SrCl₆ octahedron, angles 76 to 101°]", "Ca": "6 Cl at 2.74 Å [CaCl₆ octahedron, angles 81 to 99°]", "Cl1": "1 Ca at 2.74 Å and 2 Sr at 2.89 Å", "Cl2": "1 Ca at 2.74 Å and 2 Sr at 2.86 and 2.89 Å"}, "lowest_mixture_of_other_formulas": [{"formula": "SrCl2", "space_group": "Pnma", "share_of_atoms": 0.667, "formation_energy_eV_per_atom": -2.932, "structure_is_by_analogy": true}, {"formula": "CaCl2", "space_group": "Pbca", "share_of_atoms": 0.333, "formation_energy_eV_per_atom": -2.808, "structure_is_by_analogy": true}], "energy_above_that_mixture_meV_per_atom": 60}, "notes_on_the_results": {"notes": ["Through its 6 Cl, Sr shares edges with 1 Sr and 1 Ca, and corners with 4 Sr (Sr–Cl–Sr 126°) and 4 Ca. Through its 6 Cl, Ca shares edges with 2 Sr, and corners with 8 Sr.", "The SrCl₂ in the mixture lies 9 meV per atom below a measured form, which is in space group Fm-3m (COD 1541509).", "The CaCl₂ in the mixture lies 10 meV per atom below a measured form, which is in space group Pnnm (COD 1011280).", "The relaxed crystal is itself among the listed phases, one from Alexandria.", "No moments survive from a start with parallel spins.", "The band gap is direct, at Γ."], "on_the_method": {"known_error": "On compounds with a large volume per atom in our tests, it missed measured formation enthalpies by 0.06 eV per atom and volumes by 1.7% on average. Its competing phases and elements may have used any of our builds. Put on one zero, their energies agreed within 0.13 meV per atom in nine of ten, but about one magnetic run in fifty ended in another state."}}, "run_times": {"relaxation_and_ground_state": ["The learned potential PET-MAD, first guess at the structure, which DFT may not use (18 atoms): 13 s on 4 vCPUs (AMD EPYC).", "r²SCAN+rVV10 single point, 2 runs (18 atoms): 21 s (64 k-points) and 42 s (16 k-points, spin-polarised) on 4 vCPUs (Intel Xeon).", "r²SCAN+rVV10 relaxation (18 atoms, 16 k-points, 4 steps): 10 s on 16 vCPUs (Intel Xeon).", "r²SCAN+rVV10 single point with band energies (18 atoms, 16 k-points, bands at 30 k-points): 12 s on 16 vCPUs (Intel Xeon).", "r²SCAN+rVV10 single point with band energies (18 atoms, 16 k-points, bands at 3 k-points): 19 s on 4 vCPUs (Intel Xeon).", "Together these used 12 vCPU-minutes."]}}